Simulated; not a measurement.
{"formula": "Ag2Nb(S2)(P2S6)", "space_group": "Pnma", "property": "relaxed structure and ground state", "method": {"name": "revPBE", "program": "dft", "in_general": "The crystal is relaxed with density functional theory in a plane-wave PAW code, using revPBE, a GGA functional, with spin. DFT starts from a learned potential's guess (PET-MAD or PET-OMat) where that lies near the starting structure, and from the starting structure too where the guess goes far. A few collinear magnetic orders are tried wherever a moment survives, and the relaxation keeps the starting symmetry unless such an order lowers it. All this is at 0 K, for perfectly ordered crystals, without zero-point energy, spin–orbit coupling, a Hubbard U or long-range dispersion forces."}, "structure": {"cell": {"a": 12.892, "b": 27.176, "c": 7.009}, "sites": [["Ag", "8d", 0.089, 0.0603, -0.0313], ["Ag", "8d", 0.1681, 0.0379, 0.5406], ["Nb", "8d", 0.1432, 0.6961, 0.9737], ["P", "8d", 0.1141, 0.6079, 0.3185], ["P", "8d", 0.1677, 0.6089, 0.6336], ["S", "4c", 0.0156, 0.25, 0.0466], ["S", "4c", 0.1976, 0.25, 0.4959], ["S", "4c", 0.2869, 0.25, 0.7346], ["S", "4c", 0.4265, 0.25, 0.2144], ["S", "8d", 0.022, 0.6663, 0.2518], ["S", "8d", 0.0391, 0.6216, 0.7955], ["S", "8d", 0.035, 0.5418, 0.298], ["S", "8d", 0.2526, 0.5432, 0.6672], ["S", "8d", 0.2364, 0.1662, 0.1948], ["S", "8d", 0.2454, 0.6202, 0.158]], "relaxed_in": "revPBE", "starting_structure": "a measured one from the Crystallography Open Database", "before_relaxation": {"space_group": "Pnma", "cell": {"a": 12.219, "b": 26.372, "c": 6.752}, "sites": [["Ag", "8d", 0.0848, 0.0546, 0.0133], ["Ag", "8d", 0.1493, 0.0437, 0.5078], ["Nb", "8d", 0.1325, 0.6956, 0.9667], ["P", "8d", 0.1068, 0.6064, 0.3074], ["P", "8d", 0.1576, 0.6071, 0.6257], ["S", "4c", 0.0351, 0.25, 0.0604], ["S", "4c", 0.2002, 0.25, 0.4996], ["S", "4c", 0.2977, 0.25, 0.7404], ["S", "4c", 0.4388, 0.25, 0.1957], ["S", "8d", 0.005, 0.6645, 0.251], ["S", "8d", 0.0188, 0.6228, 0.7765], ["S", "8d", 0.0309, 0.5375, 0.2804], ["S", "8d", 0.2346, 0.5393, 0.6737], ["S", "8d", 0.2417, 0.1659, 0.1764], ["S", "8d", 0.2434, 0.6213, 0.1479]]}}, "values": {"volume_Å3_per_atom": 23.61, "density_g_per_cm3": 3.39, "formation_energy_eV_per_atom": -0.343, "band_gap_eV": 1.7, "least_direct_gap_eV": 1.71, "magnetic_order": "none"}, "measured": ["The calculation began from the structure of COD 1509676 (Wu and Bensch, Journal of Solid State Chemistry, 2008, doi:10.1016/j.jssc.2008.11.017)."], "notes_on_the_results": {"notes": ["Relaxed Ag₂Nb(S₂)(P₂S₆): space group Pnma, 104 atoms in the primitive cell, 23.61 Å³ per atom, 3.39 g/cm³", "Neighbours: Ag1 has 3 S (2 at 2.51 and 1 at 2.87 Å, the nearest two 153° apart) and 1 Ag at 3.23 Å [AgS₃, with angles of 100, 105 and 153°]. Ag2 has 5 S (4 at 2.62 to 2.85 and 1 at 3.24 Å) and 1 Ag at 3.23 Å. Nb has 8 S at 2.50 to 2.77 Å and 1 Nb at 2.93 Å. P1 and P2 have 3 S at 2.03 to 2.11 Å and 1 P at 2.31 Å. S1, S2, S3 and S4 have 1 S at 2.03 Å and 2 Nb at 2.50 to 2.53 Å. S5 and S9 have 1 P at 2.03 to 2.04 Å and 1 Nb at 2.62 to 2.63 Å (P–S–Nb 92 to 94°). S6 and S10 have 1 P at 2.04 to 2.06 Å, 1 Nb at 2.73 to 2.77 Å and 1 Ag at 2.63 to 2.87 Å. S7 has 1 P at 2.07 Å and 3 Ag (1 at 2.51, 1 at 2.85 and 1 at 3.24 Å). S8 has 1 P at 2.11 Å and 3 Ag (1 at 2.51, 1 at 2.62 and 1 at 2.81 Å).", "DFT ends in this structure from the starting structure.", "Formation energy: −0.343 eV per atom, from fcc Ag (space group Fm-3m), bcc Nb (space group Im-3m), black P (space group Cmce; measured enthalpies usually start from red P or else from white P, which lies higher) and orthorhombic S₈ (space group Fddd).", "Magnetism: no moments survive from a start with parallel spins.", "Band gap (revPBE): 1.70 eV, indirect, from Γ to a point near k = (0, 0, 0.17). At their nearest, the two edges' k-points lie 0.15 Å⁻¹ apart. The least direct gap is 1.71 eV, at Γ. Here k is in the reciprocal axes of the conventional cell."]}, "run_times": {"this_calculation": ["The learned potential PET-MAD, first guess at the structure, which DFT may not use (104 atoms): 31 s on 4 vCPUs (AMD EPYC).", "revPBE single point, 4 runs (104 atoms): from 34 s (16 k-points) to 69 s (6 k-points, spin-polarised) on 16 vCPUs, summing to 3.4 min.", "revPBE relaxation, 3 runs (104 atoms, 6 k-points): from 85 s (10 steps) to 2.8 min (15 steps) on 16 vCPUs, summing to 6.3 min.", "revPBE single point with band energies, 4 runs (104 atoms, 6 k-points): from 31 s (bands at 7 k-points) to 78 s (bands at 24 k-points) on 16 vCPUs, summing to 3.2 min.", "Together these used 3.4 vCPU-hours."]}}